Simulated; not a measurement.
{"formula": "LaPtGeO", "space_group": "P4/nmm", "property": "electric field gradients and quadrupole couplings", "method": {"name": "r²SCAN", "program": "dft", "known_error": "In our tests on 74 crystals, 83 quadrupole couplings of various elements lay typically 10% from the measured ones, and within 25% four times in five, though small ones can be far off."}, "notes": ["The gradients are for atoms at rest. Vzz is the tensor's principal value of largest size. A coupling is the size of eQVzz/h, for the isotope's tabulated quadrupole moment Q (Stone, IAEA, INDC(NDS)-0833, 2021).", "Spin–orbit coupling is left out, which can move the gradients at and beside Pt. In our tests it moved some heavy elements' by next to nothing, and Bi's in Bi₂Se₃ by over half."], "caution": "Some of these results are doubtful; see the notes after them.", "values": {"sites": {"La": {"Vzz_1e21_V_per_m2": 8.27, "asymmetry": 0.0, "Vzz_axis": "along c", "isotope": "139La", "quadrupole_coupling_size_MHz": 41.2, "highest_NQR_line_MHz": 8.83}, "Pt": {"Vzz_1e21_V_per_m2": null}, "Ge": {"Vzz_1e21_V_per_m2": null}, "O": {"Vzz_1e21_V_per_m2": 0.28, "asymmetry": 0.0, "isotope": "17O", "quadrupole_coupling_size_MHz": 0.175, "highest_NQR_line_MHz": 0.052}}}, "structure": {"origin_choice": 2, "cell": {"a": 4.233, "c": 8.445}, "sites": [["La", "2c", 0.25, 0.25, 0.3647], ["Pt", "2a", 0.75, 0.25, 0], ["Ge", "2c", 0.25, 0.25, 0.8451], ["O", "2b", 0.75, 0.25, 0.5]], "relaxed_in": "r²SCAN", "starting_structure": "a guess, made by putting other elements into another crystal's structure, and relaxing or resizing it with learned potentials"}, "ground_state": {"method": "r²SCAN", "program": "dft", "energy_above_hull_meV_per_atom": 7, "magnetic_order": "none"}, "notes_on_the_results": {"notes": ["In 10²¹ V/m², Vzz comes out as +9.38 (asymmetry 0.00) at Pt. That isn't given as a value, since it's what is left of large parts that cancel, on which our codes have disagreed.", "In 10²¹ V/m², Vzz comes out as −0.52 (asymmetry 0.00) at Ge. That isn't given as a value, since it changes much with the k-points.", "At O, a coarser mesh of k-points may change the gradient by up to a quarter, or by 0.04 × 10²¹ V/m² where it is small."]}, "run_times": {"this_property": ["r²SCAN single point with electric field gradients (8 atoms, 2,700 k-points): 14 s on 16 vCPUs (AMD EPYC).", "r²SCAN single point with electric field gradients (8 atoms, 1,210 k-points): 27 s on 4 vCPUs (AMD EPYC).", "Together these used 5.5 vCPU-minutes."]}}